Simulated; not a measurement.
{"formula": "BaIr4Ge6", "space_group": "Fmm2", "property": "plasma frequency and Fermi velocity", "method": {"name": "r²SCAN", "program": "The DFT code and BoltzTraP2 26.3.1", "known_error": "In our tests on 28 metals, its plasma frequencies missed the measured ones by 13% in the median and were mostly too high, most of all in the magnets Fe and FeSn, at 1.7 and 2.6 times the measured."}, "notes": ["BoltzTraP2 interpolated the bands from 476 irreducible k-points. The sums over the Fermi surface are at 300 K, without spin–orbit coupling. The plasma frequency is Drude's, unscreened. All electrons are taken to have one mean free path λ, which isn't calculated. Correlations that make electrons heavier are left out."], "values": {"plasma_frequency_eV": 2.08, "rms_fermi_velocity_1e5_m_per_s": 4.62, "resistivity_times_mean_free_path_1e-16_ohm_m2": 57.4, "lowest_plasma_frequency_eV": 0.74, "highest_plasma_frequency_eV": 2.99, "resistivity_times_mean_free_path_along_best_axis_1e-16_ohm_m2": 29.8, "resistivity_times_mean_free_path_along_worst_axis_1e-16_ohm_m2": 223}, "structure": {"cell": {"a": 9.22, "b": 9.957, "c": 8.94}, "sites": [["Ba", "4a", 0, 0, 0], ["Ir", "8c", 0, 0.1801, 0.4172], ["Ir", "8d", 0.1648, 0, 0.5996], ["Ge", "8b", 0.25, 0.25, 0.0016], ["Ge", "8c", 0, 0.1793, 0.6998], ["Ge", "8d", 0.1693, 0, 0.3145]], "relaxed_in": "r²SCAN", "starting_structure": "a calculated one from the Alexandria database"}, "ground_state": {"method": "r²SCAN", "program": "dft", "energy_above_hull_meV_per_atom": 58, "magnetic_order": "none"}, "notes_on_the_results": {"notes": ["The plasma frequency is 2.99 eV along a, 1.87 along b and 0.74 along c, with a root mean square of 2.08. On their own k-mesh, these sums have 0.14 states per eV and atom at the Fermi level.", "The resistivity times λ is 29.8 × 10⁻¹⁶ Ω m² along a, 70.5 along b and 223 along c, with a harmonic mean of 57.4."]}, "run_times": {"this_property": ["r²SCAN single point with band energies, 5 runs (11 atoms, 6×6×6 k-mesh): from 9 s (bands at 74 k-points) to 69 s (bands at 320 k-points) on 16 vCPUs, summing to 2.8 min.", "BoltzTraP2, band interpolation and Boltzmann transport, 3 runs (11 atoms, 3 bands): from 4 s (74 irreducible k-points) to 5 s (476 irreducible k-points) on 4 vCPUs (AMD EPYC), summing to 13 s.", "Together these used 46 vCPU-minutes."]}}